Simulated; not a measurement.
{"formula": "AgV2(PO4)(P2O7)", "space_group": "C2/c", "property": "electronic permittivity and Born charges", "method": {"name": "HSE06 perturbation theory, with the ions held, on the structure from r²SCAN+U (U = 1 eV on V), in its magnetic order", "program": "dft", "known_error": "In our tests of HSE06 on 15 magnetic insulators, beside four in which it gave no value or didn't finish, the electronic permittivity was typically 6% from the measured one, and no crystal's mean error was much over 10%, except in two compounds of Eu, whose values were 20 and 51% too high."}, "notes": ["The indices and the reflectance, at normal incidence, hold well below the gap and above the vibrations, and the polarisability is by Clausius and Mossotti's relation. A single permittivity is a mean over directions, and the single index and the reflectance follow from the mean electronic permittivity. The principal indices are listed lowest first, and the birefringence is their spread.", "Tensors have x along a and y in the plane of a and b, and a Born tensor is that of the atom at its site's listed position, with a row for each direction of the field. An element's sites are numbered in the structure's order.", "The structure's stability wasn't tested in HSE06.", "The remaining notes are on the crystal's structure and ground state.", "In our tests on oxides, the gap in r²SCAN with a U missed measured ones by 0.5 eV on average, and was about as often too wide as too narrow.", "r²SCAN+U can choose the wrong magnetic order, or give one to a crystal that really has none."], "caution": "Some of these results are doubtful; see the notes after them.", "values": {"electronic_permittivity": 3.27, "refractive_index": 1.81, "principal_refractive_indices": [1.756, 1.818, 1.852], "birefringence": 0.096, "reflectance_below_the_gap": 0.083, "electronic_polarisability_Å3_per_formula_unit": 20.4, "electronic_permittivity_tensor": [[3.11, 0, -0.1], [0, 3.3, 0], [-0.1, 0, 3.4]], "born_charges_e": [{"site": "Ag", "mean": 1.43, "tensor": [[1.44, -0.06, 0.14], [-0.01, 1.2, 0.15], [0.06, 0.13, 1.65]]}, {"site": "V", "mean": 3.87, "tensor": [[3.39, -0.03, -0.66], [0.28, 4.07, 0.25], [-0.26, 0.37, 4.16]]}, {"site": "P1", "mean": 4.44, "tensor": [[4.35, 0, 0.02], [0, 4.57, 0], [-0.72, 0, 4.39]]}, {"site": "P2", "mean": 3.84, "tensor": [[3.5, -0.31, 0.15], [0.62, 4.01, -0.19], [-0.24, -0.31, 4.0]]}, {"site": "O1", "mean": -1.79, "tensor": [[-2.95, 0, 0.39], [0, -1.22, 0], [0.5, 0, -1.2]]}, {"site": "O2", "mean": -1.72, "tensor": [[-1.59, -0.14, -0.23], [-0.42, -1.61, -0.66], [-0.35, -0.62, -1.94]]}, {"site": "O3", "mean": -2.11, "tensor": [[-1.16, -0.13, -0.1], [-0.28, -2.58, -1.36], [-0.17, -1.42, -2.59]]}, {"site": "O4", "mean": -2.13, "tensor": [[-2.3, -0.88, 0.6], [-1.03, -1.9, 0.39], [0.9, 0.53, -2.19]]}, {"site": "O5", "mean": -1.85, "tensor": [[-1.31, 0.41, 0.15], [0.56, -2.66, -0.57], [0.23, -0.68, -1.56]]}, {"site": "O6", "mean": -1.95, "tensor": [[-1.94, 0.25, -0.18], [-0.07, -1.61, 0.9], [-0.03, 0.9, -2.29]]}]}, "structure": {"cell": {"a": 11.586, "b": 8.568, "c": 8.765, "beta": 114.37}, "sites": [["Ag", "4c", 0.25, 0.25, 0], ["V", "8f", 0.1249, 0.2389, 0.5406], ["P", "4e", 0, 0.9581, 0.25], ["P", "8f", 0.1121, 0.438, 0.215], ["O", "4e", 0, 0.5155, 0.25], ["O", "8f", 0.0552, 0.3311, 0.0648], ["O", "8f", 0.0702, 0.0551, 0.4064], ["O", "8f", 0.1004, 0.1477, 0.7283], ["O", "8f", 0.1876, 0.4276, 0.6927], ["O", "8f", 0.1878, 0.344, 0.3762]], "relaxed_in": "r²SCAN+U (U = 1 eV on V)", "starting_structure": "a calculated one from the Alexandria database"}, "ground_state": {"method": "r²SCAN+U", "program": "dft", "energy_above_hull_meV_per_atom": 7, "magnetic_order": "ferromagnetic"}, "notes_on_the_results": {"notes": ["Where the gap without exact exchange is narrow or closed, as it is here, HSE06's electronic permittivity can be far off."]}, "run_times": {"this_property": ["HSE06 single point (34 atoms, 24 k-points, spin-polarised): 24 min on 16 vCPUs (Intel Xeon).", "HSE06 DFPT permittivity and Born charges with their ground state (34 atoms, 24 k-points, further k-points of its own for the field's response, spin-polarised): 21 min on 32 vCPUs (Intel Xeon).", "Together these used 17 vCPU-hours."]}}